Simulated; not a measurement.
{"formula": "Ba2CaTeO6", "space_group": "Fm-3m", "property": "lattice thermal conductivity", "of": {"temperature_K": 300}, "method": {"name": "the phonons' Boltzmann equation with three-phonon, four-phonon and isotope scattering, and wave-like tunnelling between branches, on forces from r²SCAN", "program": "The DFT code, phono3py 4.13 and FourPhonon 1.3, with our own scripts for the force constants", "known_error": "In our test of r²SCAN near 300 K on 44 crystals that are bonded in three dimensions, it lay typically 13% above single crystals' measured values and 50% above polycrystals', and one in ten was off by a factor of 2."}, "notes": ["The crystal is taken as perfectly ordered, and any mixing of its elements on one kind of site, as in a solid solution, would usually lower the conductivity, and greatly if their masses differ widely.", "The conductivity is a mean over directions, for the perfect lattice as it is at 0 K, whether or not that survives to this temperature.", "The force constants were fitted to the forces in 52 randomly displaced supercells, with Born charges found by perturbation theory with r²SCAN.", "The strongest bonds set the cubic forces' share, which says little of a loosely held atom.", "The carriers' medians are weighted by the heat that each mode carries, and that of the free path needn't be the product of the other two. These medians follow whichever modes still carry the heat, so more scattering can raise them.", "Branches are counted from the lowest at each wavevector.", "The phonons' mesh has 729 wavevectors, and a listed mode's share of the heat is that of all its equivalent wavevectors together. The modes nearest Γ also stand for the longer waves that the mesh misses, so their shares, and those of the lowest frequencies, depend on the mesh. The four-phonon rates are sampled at random, so the lifetime and share of a mode that is scattered mostly that way can be far off.", "Tunnelling between branches is in the conductivity, and is left out of the shares of the heat and of the medians.", "The grains' walls are taken to scatter every phonon.", "Wavevectors q are in the reciprocal axes of the conventional cell.", "The values leave out spin–orbit coupling.", "The remaining notes are on the crystal's structure and ground state.", "The gap in r²SCAN is typically 20 to 30% too narrow, by our tests."], "values": {"conductivity_W_per_m_K": 3.1, "isotopically_pure_conductivity_W_per_m_K": 3.1, "conductivity_in_100_nm_grains_W_per_m_K": 2.6, "frequency_below_which_heat_is_carried_in_100_nm_grains_cm-1": {"50%": 87, "90%": 283}, "percent_of_heat_by_the_lowest_three_branches_in_100_nm_grains": 31, "lattice_thermal_diffusivity_mm2_per_s": 1.4, "isochoric_heat_capacity_MJ_per_m3_K": 2.24, "heat_carriers": {"median_free_path_nm": 8.0, "median_speed_km_per_s": 2.8, "median_lifetime_ps": 3.1, "percent_of_heat_capacity_that_carries_half_the_heat": 3.2}, "frequency_below_which_heat_is_carried_cm-1": {"50%": 80, "90%": 273}, "percent_of_heat_by_frequency_cm-1": {"0 to 50": 21, "50 to 100": 42, "100 to 150": 23, "150 to 200": 3, "200 to 250": 0, "250 to 300": 5, "300 to 350": 0, "350 to 400": 1, "400 to 450": 4, "over 450": 2}, "percent_of_heat_by_branch": {"1": 13, "2": 16, "3": 3, "4": 23, "5": 6, "6": 6, "7 to 30": 34}, "modes_that_carry_the_most_heat": [{"branch": 4, "at": "q = (2/9, 0, 0)", "equivalent_wavevectors": 6, "frequency_cm-1": 52, "speed_km_per_s": 5.4, "lifetime_ps": 17, "percent_of_heat": 6.7}, {"branch": 4, "at": "q = (1/9, 1/9, 1/9)", "equivalent_wavevectors": 8, "frequency_cm-1": 43, "speed_km_per_s": 5.4, "lifetime_ps": 8.5, "percent_of_heat": 4.9}, {"branch": 4, "at": "q = (1/3, 1/9, 1/9)", "equivalent_wavevectors": 24, "frequency_cm-1": 79, "speed_km_per_s": 4.2, "lifetime_ps": 6.1, "percent_of_heat": 4.4}, {"branch": 4, "at": "q = (2/9, 2/9, 0)", "equivalent_wavevectors": 12, "frequency_cm-1": 68, "speed_km_per_s": 4.6, "lifetime_ps": 6.1, "percent_of_heat": 3.1}, {"branch": 1, "at": "q = (1/9, 1/9, 1/9)", "equivalent_wavevectors": 8, "frequency_cm-1": 27, "speed_km_per_s": 3.3, "lifetime_ps": 11, "percent_of_heat": 2.5}, {"branch": 2, "at": "q = (1/9, 1/9, 1/9)", "equivalent_wavevectors": 8, "frequency_cm-1": 27, "speed_km_per_s": 3.3, "lifetime_ps": 11, "percent_of_heat": 2.5}, {"branch": 5, "at": "q = (5/9, 1/3, 1/9)", "equivalent_wavevectors": 48, "frequency_cm-1": 96, "speed_km_per_s": 3.2, "lifetime_ps": 2.7, "percent_of_heat": 2.2}, {"branch": 2, "at": "q = (2/9, 2/9, 0)", "equivalent_wavevectors": 12, "frequency_cm-1": 43, "speed_km_per_s": 3.0, "lifetime_ps": 9.5, "percent_of_heat": 2.0}], "heat_capacity_weighted_anharmonic_linewidth_percent_of_frequency": 3.2, "that_linewidth_without_four_phonon_scattering_percent": 1.5, "cubic_forces_at_classical_thermal_displacements_percent_of_harmonic": 14, "four_phonon_percent_of_heat_carrying_phonons_scattering": 32, "tunnelling_percent_of_conductivity": 7}, "structure": {"cell": {"a": 8.409}, "sites": [["Ba", "8c", 0.25, 0.25, 0.25], ["Ca", "4a", 0, 0, 0], ["Te", "4b", 0.5, 0.5, 0.5], ["O", "24e", 0.2705, 0, 0]], "relaxed_in": "r²SCAN", "starting_structure": "a calculated one from the Materials Project"}, "ground_state": {"method": "r²SCAN", "program": "dft", "energy_above_hull_meV_per_atom": 0, "magnetic_order": "none"}, "notes_on_the_results": {"notes": ["The conductivity would be 87% higher without four-phonon scattering, and 7% lower in the relaxation-time approximation. The rise without four-phonon scattering is more than those collisions' share suggests, partly since it rests on modes with little other scattering, which are sampled coarsely.", "Our own correction for the longest sound waves, which phono3py's mesh samples poorly, gives 9% of the conductivity.", "Tunnelling isn't calculated again for the mean values without four-phonon scattering, with one isotope of each element and in grains, but is held at 0.21 W/(m K).", "By the fitted force constants, the lowest optical mode at Γ is 25 cm⁻¹, with 100% of its kinetic energy on O; and the lowest mode of the waves that double the cell, at X, is 77 cm⁻¹, moving the atoms mostly along the wavevector, with 100% of its kinetic energy on Ba. Under 40 cm⁻¹ the fit can be off by tens of cm⁻¹, and can hide a weak instability. But a separate calculation by frozen waves gave 36 cm⁻¹ for the lowest optical mode at Γ. So at least one of the two calculations is off there, and the conductivity may be too.", "A separate calculation of its harmonic spectrum, by frozen waves, found no imaginary mode at its own wavevectors."]}, "run_times": {"this_property": ["Drawing of randomly displaced supercells: 1 s on 4 vCPUs (Intel Xeon).", "r²SCAN single point, 46 runs: from 7 s (30 atoms, 4 k-points) to 30 s (40 atoms, 2×2×2 k-mesh) on 4 vCPUs (AMD EPYC), summing to 13 min.", "r²SCAN single point, 10 runs (50 atoms): from 8 s to 13 s (both of those: 2×2×2 k-mesh) on 16 vCPUs (AMD EPYC), summing to 1.7 min.", "r²SCAN DFPT permittivity and Born charges with their ground state (10 atoms, 4×4×4 k-mesh, further k-points of its own for the field's response): 14 s on 4 vCPUs (Intel Xeon 6975P-C).", "phono3py and FourPhonon, phonon Boltzmann transport with three-phonon scattering and randomly sampled four-phonon processes, after a fit of force constants to given forces (10 atoms, 729 three-phonon q-points): 50 s on 16 vCPUs (AMD EPYC).", "Together these used 94 vCPU-minutes."]}}